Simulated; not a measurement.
{"what": "The least recoil energy that knocks F off a surface, as in sputtering and in the ion step of plasma atomic layer etching", "surface": "bare Cu(111), then modified (added F: 4 in the cell, or 6.1 per nm²)", "kick": "It's given to the F atom, along the outward normal.", "series": "Other records change the material, its ending, the modifier, its coverage, the kicked atoms or the angle.", "method": "Born–Oppenheimer molecular dynamics in plane-wave PAW DFT, with r²SCAN in VASP, a cutoff of 400 eV and no dipole correction. It has a shifted 2×2 mesh, Gaussian smearing of 0.2 eV, whose free energy it follows, and the PAW files Cu and F.", "search": "The kicked atoms are given one common velocity, and the rest start still, at 0 K. Velocity Verlet moves them on VASP's forces, with no thermostat and a time step that keeps each move under about 0.1 Å. As bonds stretch, the electrons are solved again from spin-polarised starts, and a lower state is taken. A trial near the threshold then goes back to about where that state became the lower. The energy that it still gains is added to the outward motion of the kicked atoms and their ligands. A trial ends once the leading atom has turned back, or has come clear, with whatever it carries, by 2.5 Å more than the covalent radii's sum and at least 4 Å, or by 0.8 Å less once it's over the whole slab and pulled by under 0.2 eV/Å. One that does neither in 1.6 ps or 700 steps, or that nears the slab's next image, counts as not leaving. One that is clear counts as leaving if it has energy to spare. That is its kinetic energy along the normal, less the binding that remains and the numerical drift of the total energy, of which a hot molecule, or one with atoms that weren't kicked, is charged only its rise's share. The binding comes from the slab and the fragment calculated apart, each neutral and as it stands. Kicks are tried until one that takes it off and one that doesn't lie within 6%. That assumes that a stronger kick never does less, which can fail where the atom runs into others or can take them with it. Where that seemed likely, a weaker kick was tried too.", "limits": "This is one site and one direction, and counts only the first flight. What leaves is taken to be neutral, and the electrons stay in their lowest state that was found. Their total spin is free to change, which a real flight may be too quick for, and would then cost more. There are no vibrations, which would spread the threshold, and no spin–orbit coupling, which would lower it for a heavy open-shell atom. It isn't the ion energy at which sputtering begins, since an ion passes on only part of its energy, and that has to be turned outwards.", "check_against_measurements": "Three thresholds in r²SCAN were checked against electron-beam damage. A threshold's largest part is the energy to free an atom, which was checked by 24 elements' cohesive energies, without zero-point or spin–orbit terms. In r²SCAN those are a mean of 0.36 eV (6%) off, and the differences between elements 0.51 eV (25%), of which 94% have the right sign. The three thresholds meet the marks that were set beforehand, but those differences miss theirs, of 20%, so a comparison between elemental solids is rough. Its bonds to other elements weren't checked.", "slab": "Cu₆₀F₄, over 66 Å². The slab was cut from the bulk crystal, with 5 atomic layers. The lowest 2 are held at the bulk's places. The modified layer is the lowest, in r²SCAN+rVV10 in our DFT code, of those that learned potentials proposed after 9,162 trial structures. A plasma leaves a layer that is less ordered, and often thicker. Its lattice is r²SCAN+rVV10's, from our DFT code. Its free atoms were relaxed in r²SCAN in VASP, to a largest force of 0.04 eV/Å.", "threshold_in_r²SCAN": {"eV": 4.17, "between_eV": [4.095, 4.32], "found": "where the spare energy vanishes, by interpolation", "the_F_leaves_just_above_it_as": "F", "ratio_to_the_frozen_removal_energy": 1.04}, "the_kicked_atoms": {"about": "In r²SCAN, before the kick. Bonds are judged by distance, up to 1.25 times the covalent radii's sum, but none is counted between a compound's cations, and only one for an H on a non-metal. Bader's charges scatter by about 0.1 e between like atoms.", "kicked_mass_Da": 19.0, "depth_of_the_F_under_the_highest_atom_Å": 0.0, "bonds_to_the_rest_Å": {"F–Cu": [2.07, 2.07, 2.07]}, "Bader_charges_e": {"the_kicked_F": -0.69, "mean_of_the_atoms_that_hold_it": {"Cu": 0.2}}}, "frozen_removal_energy": {"about": "The energy to take the kicked atoms far away with every atom frozen, theirs and the slab's, as single points on the r²SCAN structure. The slab and the free atoms are each neutral, and each the lowest that a few starting spins led to. The other methods start from r²SCAN's electronic states, and only rVV10 has long-range dispersion. Nothing relaxes, so it's more than a desorption energy.", "eV": {"r²SCAN": 4.02, "r²SCAN+rVV10": 4.11, "PBEsol": 4.28, "RPBE": 3.57}, "the_methods": "agree that it costs energy", "spread_eV": 0.72, "spread_%_of_r²SCAN's": 17.8, "moments_in_r²SCAN_μB": {"free F": 1, "the slab that is left": 0.0}}, "trials_in_r²SCAN": [{"kick_eV": 4.095, "outcome": "F comes clear, but would fall back", "after_fs": 75, "steps_calculated": 34, "highest_rise_Å": 2.8, "kinetic_energy_along_the_normal_eV": 0.6, "binding_that_remains_eV": 0.59, "spare_eV": -0.08, "gained_by_changes_of_spin_state_eV": 0.03, "drift_of_the_total_energy_%_of_the_kick": 2.3}, {"kick_eV": 4.32, "outcome": "F leaves", "after_fs": 62, "steps_calculated": 31, "highest_rise_Å": 2.57, "kinetic_energy_along_the_normal_eV": 0.75, "binding_that_remains_eV": 0.64, "spare_eV": 0.15, "gained_by_changes_of_spin_state_eV": 0.03, "drift_of_the_total_energy_%_of_the_kick": -0.9}, {"kick_eV": 5.934, "outcome": "F leaves", "after_fs": 43, "steps_calculated": 29, "highest_rise_Å": 2.59, "kinetic_energy_along_the_normal_eV": 2.53, "binding_that_remains_eV": 0.64, "spare_eV": 1.8, "gained_by_changes_of_spin_state_eV": 0.08, "drift_of_the_total_energy_%_of_the_kick": 1.4}], "the_slowest_flight_that_left": {"about": "In r²SCAN, after the kick of 4.32 eV. The rise, the kinetic energy and the pull are along the normal, for the centre of mass of the kicked atoms with any ligands that hung on them, less any that have broken away. Their moment is that within the PAW spheres, which hold only part of it.", "columns": ["fs", "rise_Å", "kinetic_energy_eV", "the_cell's_potential_energy_eV", "pull_back_eV_per_Å", "moment_μB"], "rows": [[8.32, 0.53, 3.54, 0.78, 2.35, 0.0], [18.15, 1.06, 2.3, 1.95, 2.11, 0.0], [28.29, 1.5, 1.5, 2.72, 1.54, 0.0], [43.67, 2.03, 0.95, 3.21, 0.53, 0.44], [62.07, 2.57, 0.75, 3.45, 0.19, 0.53]], "hardest_pull_eV_per_Å": 2.62, "at_a_rise_of_Å": 0.71, "as_F_comes_clear": {"angle_from_the_normal_deg": 0, "kinetic_energy_of_its_sideways_motion_eV": 0.0, "kinetic_energy_of_the_slab_eV": 0.08, "largest_move_of_an_atom_of_the_slab_Å": 0.13}}, "least_energy_of_a_particle_that_could_give_the_kick": {"about": "By the kinematics of one elastic head-on collision, from the r²SCAN threshold. They hold only for one direct hit from behind the atom, as by an electron that has crossed a thin foil, and aren't thresholds for a plasma's ions.", "an_ion_eV": {"He": 7.26, "Ne": 4.18, "Ar": 4.78, "Kr": 6.93, "Xe": 9.45}, "an_electron_keV": 35.0}, "tests_of_the_method": {"The frozen removal energy in r²SCAN on a shifted 4×4 mesh": {"eV": 4.04, "difference_eV": 0.01, "difference_%": 0.3}, "The whole search in r²SCAN with half the time step": {"eV": 4.18, "difference_eV": 0.01, "difference_%": 0.2, "between_eV": [4.056, 4.279]}}, "structure": {"about": "In Å, with atoms counted from 0.", "cell": [[8.721, 0.0, 0.0], [-4.36, 7.553, 0.0], [0.0, 0.0, 23.6]], "symbols": ["Cu", "Cu", "Cu", "Cu", "Cu", "Cu", "Cu", "Cu", "Cu", "Cu", "Cu", "Cu", "Cu", "Cu", "Cu", "Cu", "Cu", "Cu", "Cu", "Cu", "Cu", "Cu", "Cu", "Cu", "Cu", "Cu", "Cu", "Cu", "Cu", "Cu", "Cu", "Cu", "Cu", "Cu", "Cu", "Cu", "Cu", "Cu", "Cu", "Cu", "Cu", "Cu", "Cu", "Cu", "Cu", "Cu", "Cu", "Cu", "Cu", "Cu", "Cu", "Cu", "Cu", "Cu", "Cu", "Cu", "Cu", "Cu", "Cu", "Cu", "F", "F", "F", "F"], "positions": [[-1.454, 2.518, 2.0], [-1.454, 5.035, 2.0], [-3.634, 6.294, 2.0], [0.727, 1.259, 2.0], [0.727, 3.776, 2.0], [2.907, 0.0, 2.0], [2.907, 2.518, 2.0], [2.907, 5.035, 2.0], [0.727, 6.294, 2.0], [5.087, 1.259, 2.0], [5.087, 3.776, 2.0], [7.267, 0.0, 2.0], [-0.727, 1.259, 4.056], [-0.727, 3.776, 4.056], [-2.907, 5.035, 4.056], [1.454, 0.0, 4.056], [1.454, 2.518, 4.056], [-0.727, 6.294, 4.056], [3.634, 1.259, 4.056], [3.634, 3.776, 4.056], [1.454, 5.035, 4.056], [5.814, 0.0, 4.056], [5.814, 2.518, 4.056], [3.634, 6.294, 4.056], [0.0, -0.001, 6.189], [-0.004, 2.515, 6.14], [-2.181, 3.776, 6.189], [-2.184, 6.291, 6.14], [2.18, 1.254, 6.14], [-0.001, 5.03, 6.14], [4.36, -0.001, 6.189], [4.357, 2.514, 6.14], [2.18, 3.776, 6.189], [2.177, 6.291, 6.14], [6.54, 1.254, 6.14], [4.36, 5.03, 6.14], [-3.635, 6.28, 8.256], [0.729, 1.262, 8.258], [-1.455, 2.504, 8.256], [-1.452, 5.038, 8.258], [2.896, -0.008, 8.256], [0.715, 3.768, 8.256], [0.726, 6.28, 8.256], [5.089, 1.262, 8.258], [2.906, 2.504, 8.256], [2.909, 5.038, 8.258], [7.256, -0.008, 8.256], [5.076, 3.768, 8.256], [-2.925, 5.045, 10.311], [1.471, -0.01, 10.311], [-0.745, 1.269, 10.311], [-0.709, 3.766, 10.311], [-0.75, 6.254, 10.306], [1.43, 2.477, 10.306], [1.435, 5.045, 10.311], [5.832, -0.01, 10.311], [3.616, 1.269, 10.311], [3.652, 3.766, 10.311], [3.61, 6.254, 10.306], [5.791, 2.478, 10.306], [4.35, -0.017, 11.752], [-0.011, -0.017, 11.751], [-2.191, 3.759, 11.752], [2.169, 3.759, 11.752]], "held_atoms": [0, 1, 2, 3, 4, 5, 6, 7, 8, 9, 10, 11, 12, 13, 14, 15, 16, 17, 18, 19, 20, 21, 22, 23], "kicked_atoms": [60], "direction_of_the_kick": [0, 0, 1], "moves_of_over_0.2_Å_by_the_end_of_the_trial_at_4.32_eV": {"F 60": [0.0, 0.0, 2.57]}}, "run_times": ["r²SCAN relaxation in VASP (64 atoms): 2,427 s on 32 vCPUs (AMD EPYC).", "single point in VASP (r²SCAN), 9 runs (63 to 64 atoms): 531 to 1,651 s each on 32 vCPUs (AMD EPYC, Intel Xeon).", "single points of a free atom or molecule in VASP, in several spin states (r²SCAN) (1 atoms): 45 s on 16 vCPUs (AMD EPYC).", "a leg of a r²SCAN trajectory in VASP, 14 runs (64 atoms): 2,900 to 19,672 s each on 32 vCPUs (AMD EPYC, Intel Xeon).", "single points in VASP (r²SCAN, r²SCAN+rVV10, PBEsol, RPBE), 2 runs (63 to 64 atoms): 523 to 768 s each on 32 vCPUs (AMD EPYC).", "single points of a free atom or molecule in VASP, in several spin states (r²SCAN, r²SCAN+rVV10, PBEsol, RPBE) (1 atoms): 59 s on 16 vCPUs (AMD EPYC).", "r²SCAN single point in VASP, with Bader's charges by critic2 (64 atoms): 296 s on 32 vCPUs (Intel Xeon)."]}